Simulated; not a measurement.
{"material": "amorphous SiO₂/largely crystalline HfO₂ with an oxide layer of 75% Sn and 25% Lu", "family": "dipole layers between amorphous silica and largely crystalline hafnia", "design": {"dopant": "Lu", "codopant": "Sn", "share": 75}, "added_cations_1e14_per_cm2": {"Lu": 1.81, "Sn": 5.44}, "method": "Learned potentials made this structure. NEP89 quenched the two films, and PET-MAD relaxed them, and then, with every mass set to 25 u, melted the middle of the stack at 5000 K, held it at 3200 K for 4.5 ps, cooled it to 1400 K in 9 ps and then to 100 K, and relaxed it. r²SCAN at 500 eV (PAW, Γ point, dipole correction) then relaxed it for up to 12 steps, towards 0.12 eV/Å. Atoms tagged 0 stayed where the potentials put them, and those tagged 2 moved as one body. The undoped stacks' and crystalline oxides' values were calculated beforehand in the DFT code, with the same PAW files. A threshold shift is the vacuum step of a blank, which is the same stack with a layer of HfO₂, less this stack's.", "check_against_measurements": "This method missed its check: for six elements, differences between mean shifts were 0.32 V off, where 0.25 was allowed and predicting no change gives 0.44. That supports a large change's direction, and not its size. The other quantities are unchecked. No measured shift was compared for Lu. No measured shift was compared for Sn.", "limits": "There is no silicon channel, gate metal or fixed charge, and the layer was put at the interface by hand. The potentials have no explicit long-range electrostatics. PET-MAD's energies favour large dipoles more than r²SCAN's do, so it probably exaggerates differences between layers. The slab's free faces can set its gap. The melt's height is fixed by an assumed volume for each oxide, which the added thickness mostly repeats.", "note": "This is one small glass. Its step scatters from glass to glass by 0.6 to 1.2 V, depending on the layer, so only the mean of many is a prediction. A state's shares are as the DFT code divides it among the atoms, and another division would give other shares.", "zero_of_the_shifts": "The blank only adds HfO₂ to HfO₂, which should shift nothing, yet its vacuum step lies 0.26 ± 0.05 V from that of the stack with no layer, for an unknown cause. So the zero of these shifts is unsure by about that much, and those from the blank were mostly more negative than the measured ones. This layer's mean shift is negative from the blank and positive from the stack with no layer, so the calculation doesn't show which way it moves a threshold.", "threshold_shift_of_all_cells_V": {"mean": -0.09, "standard_error": 0.071, "cells": 122, "mean_from_the_stack_with_no_layer": 0.162}, "r2SCAN": {"vacuum_step_hafnia_less_silica_eV": -2.172, "slab_gap_eV": 2.546, "highest_filled_state_shares": {"O": 0.92, "Si": 0.03, "Hf": 0.0, "Lu": 0.05, "Sn": 0.0}, "lowest_empty_state_shares": {"O": 0.59, "Si": 0.01, "Hf": 0.06, "Lu": 0.01, "Sn": 0.33}, "threshold_shift_V": 0.876, "largest_force_left_eV_per_angstrom": 0.082, "dopants": {"Lu": {"effective_coordination_number": 5.24, "oxygen_bond_angstrom": 2.189, "share_of_its_oxygens_on_Si": 0.56, "share_of_its_oxygens_on_Hf": 0.33}, "Sn": {"effective_coordination_number": 4.52, "oxygen_bond_angstrom": 2.003, "share_of_its_oxygens_on_Si": 0.46, "share_of_its_oxygens_on_Hf": 0.42}}, "Si_O_Si_bridges": 40, "oxygens_on_one_Si": 16, "O_O_bonds": 0}, "structure_from_the_learned_potentials": {"cell_angstrom": [10.5, 10.5, 29.0], "elements": "O O Si O O O O Si O O O Si O O O Si O Si Si O O O O O O O Si O Si Si O O O Si O O Si O Si O Si O O O O Si O O Si O Si O O O O Si O O Si O O Si Si O O Si Si O Si Si O O O O Hf O O O O O O O O O Hf Hf O Hf Hf O O Hf O Hf O O O Hf O Hf Hf O O O O O O Hf Hf O O O Hf Hf O O Hf O Hf O O Hf O O O Hf O O O O Hf Hf O Hf O O O Hf O O O O Hf Hf O O O O Lu Sn Sn O O Lu O Sn O O O O O O Sn O Sn Sn O", "tags": "10001001100001100100101100100110101011111001100111110011100001001111001122121112221222121112211211212121222122111212121122221221111222112111212111111111111111111111111", "positions_angstrom": [[6.348, 9.166, 9.742], [10.329, 9.98, 5.333], [3.38, 1.358, 6.036], [6.757, 5.049, 8.23], [0.378, 9.791, 10.084], [6.169, 8.656, 5.533], [4.841, 9.188, 7.715], [1.106, 1.965, 13.388], [4.744, 7.467, 11.652], [3.032, 5.545, 5.108], [8.821, 7.913, 5.409], [7.364, 7.682, 6.076], [7.902, 3.769, 6.261], [8.078, 7.472, 10.398], [2.994, 2.352, 10.212], [0.332, 0.782, 6.151], [10.494, 8.426, 7.441], [4.089, 2.11, 9.04], [10.331, 9.633, 8.53], [9.469, 2.91, 8.257], [9.386, 4.932, 10.577], [4.723, 3.605, 8.857], [5.737, 5.203, 10.457], [5.152, 0.918, 9.363], [10.488, 4.592, 6.553], [1.016, 7.548, 5.142], [10.032, 3.822, 9.568], [3.54, 8.05, 5.77], [9.413, 3.357, 6.696], [3.854, 8.82, 11.747], [8.146, 3.162, 12.443], [0.295, 0.471, 7.755], [9.97, 2.568, 10.59], [10.304, 8.426, 5.811], [5.225, 2.054, 12.072], [1.853, 0.997, 5.716], [10.24, 10.424, 11.487], [4.619, 9.964, 12.662], [5.307, 0.851, 13.155], [4.133, 5.055, 12.392], [8.407, 2.292, 11.08], [9.912, 2.078, 5.829], [6.963, 6.157, 5.773], [7.246, 2.924, 10.008], [0.893, 4.546, 9.024], [3.625, 4.202, 5.874], [1.872, 6.428, 7.273], [7.942, 9.164, 18.457], [7.668, 8.465, 9.166], [3.774, 9.364, 10.203], [6.212, 4.1, 9.422], [8.728, 0.68, 11.378], [3.558, 1.579, 7.643], [3.666, 2.724, 5.184], [2.328, 2.942, 13.098], [4.984, 9.806, 9.218], [0.965, 5.684, 12.828], [4.324, 0.111, 5.569], [2.386, 6.914, 5.79], [5.187, 4.408, 6.242], [7.48, 7.823, 7.676], [7.816, 7.315, 12.025], [4.714, 9.126, 6.114], [2.556, 3.998, 7.098], [7.285, 8.63, 12.712], [4.85, 2.726, 15.31], [5.318, 5.976, 11.793], [6.854, 0.783, 13.672], [6.7, 4.818, 6.619], [1.29, 4.928, 7.509], [9.173, 6.756, 12.787], [8.74, 9.632, 8.862], [6.364, 5.72, 23.828], [1.114, 8.474, 22.067], [4.648, 5.888, 19.792], [1.106, 5.747, 21.876], [9.214, 0.571, 15.146], [0.447, 10.085, 17.768], [6.377, 6.401, 16.244], [4.618, 8.476, 22.055], [4.616, 0.501, 21.87], [6.364, 0.47, 23.823], [8.55, 4.868, 17.914], [2.861, 5.722, 23.822], [9.866, 9.594, 22.365], [8.112, 1.757, 23.46], [2.705, 5.741, 15.496], [8.113, 7.006, 23.457], [3.053, 3.182, 18.47], [6.631, 9.666, 16.083], [4.36, 4.882, 18.086], [4.614, 1.759, 23.454], [4.612, 3.225, 22.065], [4.394, 0.362, 19.802], [6.392, 4.654, 20.271], [9.864, 8.159, 23.892], [4.204, 7.513, 16.773], [8.205, 0.254, 19.764], [6.362, 8.162, 23.879], [6.123, 8.19, 17.432], [4.614, 7.011, 23.449], [9.786, 6.969, 19.622], [6.362, 2.911, 23.889], [4.756, 1.838, 18.419], [1.11, 3.222, 22.064], [9.861, 5.717, 23.828], [8.12, 8.471, 22.067], [9.819, 8.414, 18.226], [9.859, 4.341, 22.357], [9.86, 2.909, 23.885], [6.361, 6.961, 19.089], [9.68, 4.454, 20.202], [8.059, 5.708, 19.767], [2.86, 4.342, 22.357], [9.88, 1.729, 19.68], [2.867, 8.161, 23.878], [1.113, 0.587, 19.645], [9.867, 0.469, 23.836], [0.261, 1.052, 16.296], [3.024, 7.016, 19.765], [2.861, 2.91, 23.884], [2.867, 9.594, 22.354], [8.119, 0.495, 21.879], [4.615, 5.746, 21.872], [2.739, 9.789, 20.164], [1.112, 1.758, 23.456], [2.868, 0.47, 23.821], [8.635, 4.671, 14.619], [8.893, 7.588, 16.558], [6.321, 10.193, 20.327], [10.061, 3.341, 18.445], [6.364, 4.343, 22.359], [8.11, 3.218, 22.065], [1.111, 7.008, 23.456], [1.238, 4.504, 18.366], [9.658, 2.712, 16.572], [8.111, 5.746, 21.876], [1.321, 6.058, 19.676], [2.981, 4.488, 20.206], [5.025, 9.792, 18.105], [1.109, 0.499, 21.876], [1.003, 8.241, 14.953], [6.37, 9.594, 22.354], [4.494, 5.346, 16.126], [7.657, 1.451, 18.323], [10.036, 9.211, 12.578], [2.407, 8.474, 12.328], [6.336, 2.302, 15.952], [7.944, 9.595, 14.349], [6.157, 0.812, 17.254], [0.749, 7.642, 13.024], [3.727, 3.186, 16.393], [4.434, 1.422, 14.453], [8.266, 2.456, 14.565], [1.445, 1.202, 14.789], [8.264, 5.771, 16.143], [0.833, 0.906, 12.188], [6.772, 6.12, 12.492], [5.27, 4.158, 14.69], [2.804, 1.787, 19.947], [1.326, 2.002, 17.948], [1.107, 7.307, 17.886], [9.684, 4.733, 12.64], [10.322, 2.951, 13.63], [3.688, 3.255, 11.818], [2.219, 7.452, 16.264], [9.98, 9.684, 20.155]]}, "structure_after_r2SCAN": {"cell_angstrom": [10.5, 10.5, 29.0], "elements": "O O Si O O O O Si O O O Si O O O Si O Si Si O O O O O O O Si O Si Si O O O Si O O Si O Si O Si O O O O Si O O Si O Si O O O O Si O O Si O O Si Si O O Si Si O Si Si O O O O Hf O O O O O O O O O Hf Hf O Hf Hf O O Hf O Hf O O O Hf O Hf Hf O O O O O O Hf Hf O O O Hf Hf O O Hf O Hf O O Hf O O O Hf O O O O Hf Hf O Hf O O O Hf O O O O Hf Hf O O O O Lu Sn Sn O O Lu O Sn O O O O O O Sn O Sn Sn O", "tags": "10001001100001100100101100100110101011111001100111110011100001001111001122121112221222121112211211212121222122111212121122221221111222112111212111111111111111111111111", "positions_angstrom": [[6.322, 9.2, 9.734], [10.329, 9.98, 5.333], [3.38, 1.358, 6.036], [6.757, 5.049, 8.23], [0.424, 9.778, 10.05], [6.169, 8.656, 5.533], [4.841, 9.188, 7.715], [0.966, 1.896, 13.372], [4.627, 7.372, 11.357], [3.032, 5.545, 5.108], [8.821, 7.913, 5.409], [7.364, 7.682, 6.076], [7.902, 3.769, 6.261], [7.939, 7.368, 10.355], [2.912, 2.387, 10.164], [0.332, 0.782, 6.151], [10.494, 8.426, 7.441], [4.052, 2.123, 9.041], [10.331, 9.633, 8.53], [9.469, 2.91, 8.257], [9.281, 4.904, 10.533], [4.723, 3.605, 8.857], [5.863, 5.024, 10.555], [5.093, 0.923, 9.403], [10.488, 4.592, 6.553], [1.016, 7.548, 5.142], [10.014, 3.822, 9.556], [3.54, 8.05, 5.77], [9.413, 3.357, 6.696], [3.7, 8.687, 11.578], [7.998, 3.046, 12.323], [0.295, 0.471, 7.755], [9.961, 2.572, 10.595], [10.304, 8.426, 5.811], [5.026, 1.931, 12.099], [1.853, 0.997, 5.716], [10.198, 10.349, 11.424], [4.447, 9.774, 12.568], [5.095, 0.653, 13.095], [3.915, 5.06, 12.202], [8.377, 2.207, 10.967], [9.912, 2.078, 5.829], [6.963, 6.157, 5.773], [7.247, 2.801, 9.87], [0.868, 4.565, 9.028], [3.625, 4.202, 5.874], [1.872, 6.428, 7.273], [7.51, 8.891, 18.272], [7.623, 8.452, 9.167], [3.665, 9.354, 10.091], [6.236, 4.033, 9.384], [8.707, 0.617, 11.272], [3.558, 1.579, 7.643], [3.666, 2.724, 5.184], [2.209, 2.871, 13.129], [4.946, 9.816, 9.205], [0.765, 5.561, 12.764], [4.324, 0.111, 5.569], [2.386, 6.914, 5.79], [5.187, 4.408, 6.242], [7.48, 7.823, 7.676], [7.645, 7.26, 11.972], [4.714, 9.126, 6.114], [2.556, 3.998, 7.098], [7.151, 8.636, 12.551], [4.469, 2.511, 15.152], [5.19, 5.91, 11.699], [6.625, 0.598, 13.645], [6.7, 4.818, 6.619], [1.29, 4.928, 7.509], [8.966, 6.666, 12.779], [8.748, 9.586, 8.912], [5.901, 5.411, 23.62], [0.651, 8.165, 21.86], [4.2, 5.636, 19.592], [0.642, 5.437, 21.668], [9.013, 0.322, 14.886], [0.086, 9.787, 17.588], [5.956, 6.188, 16.07], [4.154, 8.167, 21.848], [4.153, 0.192, 21.663], [5.901, 0.161, 23.616], [8.12, 4.639, 17.688], [2.398, 5.412, 23.614], [9.403, 9.285, 22.157], [7.649, 1.448, 23.253], [2.256, 5.52, 15.401], [7.65, 6.696, 23.25], [2.622, 2.917, 18.284], [6.228, 9.473, 15.945], [3.914, 4.638, 17.901], [4.151, 1.449, 23.247], [4.149, 2.915, 21.858], [3.94, 0.078, 19.594], [5.929, 4.37, 20.063], [9.4, 7.849, 23.685], [3.797, 7.274, 16.64], [7.74, -0.024, 19.562], [5.898, 7.852, 23.672], [5.702, 7.976, 17.27], [4.15, 6.702, 23.242], [9.312, 6.683, 19.429], [5.898, 2.602, 23.681], [4.314, 1.595, 18.244], [0.646, 2.912, 21.857], [9.398, 5.408, 23.62], [7.656, 8.162, 21.86], [9.403, 8.158, 18.071], [9.396, 4.031, 22.15], [9.397, 2.6, 23.678], [5.919, 6.708, 18.919], [9.208, 4.154, 19.996], [7.594, 5.414, 19.558], [2.397, 4.033, 22.15], [9.439, 1.434, 19.481], [2.404, 7.851, 23.671], [0.679, 0.315, 19.457], [9.404, 0.159, 23.629], [-0.035, 0.778, 16.13], [2.551, 6.726, 19.582], [2.398, 2.601, 23.677], [2.404, 9.284, 22.146], [7.656, 0.186, 21.672], [4.152, 5.436, 21.664], [2.293, 9.498, 19.958], [0.649, 1.448, 23.249], [2.405, 0.16, 23.614], [8.357, 4.479, 14.488], [8.472, 7.436, 16.309], [5.862, 9.88, 20.12], [9.614, 3.055, 18.242], [5.9, 4.033, 22.152], [7.647, 2.908, 21.857], [0.647, 6.698, 23.249], [0.778, 4.23, 18.164], [9.244, 2.381, 16.394], [7.648, 5.436, 21.668], [0.854, 5.756, 19.484], [2.528, 4.203, 20.007], [4.562, 9.565, 17.883], [0.646, 0.19, 21.668], [0.784, 8.162, 14.816], [5.907, 9.284, 22.146], [4.06, 5.11, 15.942], [7.185, 1.197, 18.163], [9.935, 9.072, 12.403], [2.276, 8.261, 12.169], [5.964, 2.19, 15.839], [7.684, 9.335, 14.348], [5.694, 0.628, 17.042], [0.581, 7.518, 12.887], [3.328, 2.955, 16.221], [4.156, 1.118, 14.396], [8.029, 2.236, 14.399], [1.261, 1.101, 14.767], [7.848, 5.6, 15.938], [0.758, 0.814, 12.186], [6.538, 6.166, 12.571], [4.794, 3.931, 14.457], [2.367, 1.505, 19.764], [0.898, 1.745, 17.794], [0.643, 7.015, 17.72], [9.485, 4.626, 12.588], [10.153, 2.842, 13.581], [3.554, 3.198, 11.827], [1.835, 7.25, 16.169], [9.532, 9.392, 19.942]]}, "run_times": ["melt and quench of 2 cells with the learned potential PET-MAD, 64 runs (167 atoms): 2,305 to 6,877 s each on 4 vCPUs (AMD EPYC, Intel Xeon).", "r²SCAN relaxation, 128 runs (167 atoms): 154 to 1,148 s each on 16 vCPUs (AMD EPYC, Intel Xeon).", "HSE06 single point, 4 runs (167 atoms): 559 to 958 s each on 16 vCPUs (AMD EPYC, Intel Xeon)."]}